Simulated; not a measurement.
{"formula": "Cu3B7O13Cl", "space_group": "F-43c", "property": "electronic permittivity and Born charges", "method": {"name": "HSE06 perturbation theory, with the ions held, on the structure from r²SCAN, in its magnetic order and averaged over that order's domains", "program": "dft", "known_error": "In our tests of HSE06 on 15 magnetic insulators, beside four in which it gave no value or didn't finish, the electronic permittivity was typically 6% from the measured one, and no crystal's mean error was much over 10%, except in two compounds of Eu, whose values were 20 and 51% too high."}, "notes": ["The indices and the reflectance, at normal incidence, hold well below the gap and above the vibrations, and the polarisability is by Clausius and Mossotti's relation.", "Tensors have x along a and y in the plane of a and b, and a Born tensor is that of the atom at its site's listed position, with a row for each direction of the field. An element's sites are numbered in the structure's order.", "The remaining notes are on the crystal's structure and ground state.", "r²SCAN can choose the wrong magnetic order, or give one to a crystal that really has none."], "caution": "Some of these results are doubtful; see the notes after them.", "values": {"electronic_permittivity": 3.28, "refractive_index": 1.81, "principal_refractive_indices": [1.812, 1.812, 1.812], "birefringence": 0.0, "reflectance_below_the_gap": 0.083, "electronic_polarisability_Å3_per_formula_unit": 21.9, "electronic_permittivity_tensor": [[3.28, 0, 0], [0, 3.28, 0], [0, 0, 3.28]], "born_charges_e": [{"site": "Cu", "mean": 2.25, "tensor": [[2.06, 0, 0], [0, 2.35, 0], [0, 0, 2.35]]}, {"site": "B1", "mean": 2.45, "tensor": [[2.41, 0, 0], [0, 2.46, 0.07], [0, -0.07, 2.46]]}, {"site": "B2", "mean": 2.56, "tensor": [[2.56, 0.08, 0.02], [0.02, 2.56, 0.08], [0.08, 0.02, 2.56]]}, {"site": "O1", "mean": -2.14}, {"site": "O2", "mean": -1.74, "tensor": [[-1.27, -0.06, 0.44], [0, -1.98, 0.01], [0.5, 0.1, -1.97]]}, {"site": "Cl", "mean": -1.33}]}, "structure": {"cell": {"a": 11.924}, "sites": [["Cu", "24c", 0, 0.25, 0.25], ["B", "24d", 0.25, 0, 0], ["B", "32e", 0.0812, 0.0812, 0.0812], ["O", "8a", 0, 0, 0], ["O", "96h", 0.0172, 0.0995, 0.1804], ["Cl", "8b", 0.25, 0.25, 0.25]], "relaxed_in": "r²SCAN", "starting_structure": "a calculated one from the Materials Cloud three-dimensional crystals database, as copied in the data set Massive Atomic Diversity"}, "ground_state": {"method": "r²SCAN", "program": "dft", "energy_above_hull_meV_per_atom": 0, "magnetic_order": "antiferromagnetic"}, "notes_on_the_results": {"notes": ["Where the gap without exact exchange is narrow or closed, as it is here, HSE06's electronic permittivity can be far off.", "The structure's stability wasn't tested in HSE06. In r²SCAN a vibration at Γ is imaginary, at 43i cm⁻¹.", "The remaining notes are on the crystal's structure and ground state.", "Without a U, the gap in r²SCAN of a compound with moments on an open d shell can be several times too narrow."]}, "run_times": {"this_property": ["HSE06 single point (48 atoms, 3×3×3 k-mesh, spin-polarised): 1.9 min on 16 vCPUs (AMD EPYC).", "HSE06 DFPT permittivity and Born charges with their ground state (48 atoms, 3×3×3 k-mesh, further k-points of its own for the field's response, spin-polarised): 11 min on 32 vCPUs (Intel Xeon).", "Together these used 6.6 vCPU-hours."]}}